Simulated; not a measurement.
{"formula": "Ga2Te5", "space_group": "I4/m", "property": "core-level shift in X-ray photoemission", "of": {"line": "Te 3d", "reference": "NiTe₂, in space group 164"}, "method": {"name": "r²SCAN without spin–orbit coupling, with a core electron taken out of one atom in a supercell of 28 atoms, and the valence electrons relaxed (ΔSCF). Our own script subtracts the reference crystal's result", "program": "VASP 6.6.1, with our DFT code and pydefect 0.10.1 for a charged supercell's images", "known_error": "In our tests on 31 lines of mostly covalent crystals with a gap and no oxygen or halogen, it missed the measured shifts by 0.3 eV on average, usually too high, and by about 0.9 in diamond, AlN and ZnS, while in ionic oxides most shifts were about 1 eV too high."}, "notes": ["The hole leaves the supercell charged. The screening part includes a correction of +0.17 eV for its periodic images, with the electrons' permittivity of 10.1 to 14.6 that our DFT code gives in r²SCAN.", "Counted from the valence band's top, as the known error's measurements of such crystals are too, a shift tells as much of that top as of the atom's charge. Counted from the Fermi level, as most spectra are, the line would lie higher by up to that top's real distance from the conduction band. The top is r²SCAN's, whose error differs between kinds of state, so a small shift between two crystals with unlike tops may be the functional's.", "If the valence band's top is mainly of the p states of Te, spin–orbit coupling would raise it, and the shift with it, by tenths of an eV.", "The sites of Te are numbered as the structure lists them, and a value without a site is the mean over its atoms.", "A positive shift is a higher binding energy than the reference's. The initial-state part is from the level's depth in the ground state, and the screening part is positive where the hole is screened less well than in the reference. Satellites, vibrations and surfaces are left out.", "The level's depth is from the crystal's own cell, and the screening part from two runs of the supercell with the same settings, with the hole and without. There the hole's atom is a species of its own, and the others may have softer PAW files.", "The reference was calculated at its measured structure.", "The remaining notes are on the crystal's structure and ground state.", "Without spin–orbit coupling, a narrow gap in r²SCAN+rVV10 of a compound of Sb, Te, Hg or Tl can be too wide as well as too narrow."], "caution": "The crystal's structure or ground state is in some doubt; see the notes after the results.", "values": {"binding_energy_from_the_valence_band_top_eV": 572.3, "binding_energy_shift_eV": -0.32, "initial_state_part_eV": -0.93, "screening_part_eV": 0.61, "binding_energy_from_the_valence_band_top_by_site_eV": {"Te1": 572.74, "Te2": 572.19}, "binding_energy_shift_by_site_eV": {"Te1": 0.12, "Te2": -0.43}, "initial_state_part_by_site_eV": {"Te1": -0.54, "Te2": -1.03}, "screening_part_by_site_eV": {"Te1": 0.66, "Te2": 0.6}, "counted_from": "the valence band's top", "reference_counted_from": "the Fermi level"}, "structure": {"cell": {"a": 8.004, "c": 6.862}, "sites": [["Ga", "4d", 0, 0.5, 0.25], ["Te", "2a", 0, 0, 0], ["Te", "8h", 0.1855, 0.3303, 0]], "relaxed_in": "r²SCAN+rVV10", "starting_structure": "a calculated one from the Materials Project"}, "ground_state": {"method": "r²SCAN+rVV10", "program": "our DFT code", "energy_above_hull_meV_per_atom": 0, "magnetic_order": "none"}, "notes_on_the_results": {"notes": ["The remaining notes are on the crystal's structure and ground state.", "Only estimates put some other structures of this formula higher, so one may still be lower. They rest on stored DFT results in our DFT code's r²SCAN, shifted by a fit to the scale of our DFT code's r²SCAN+rVV10. Only the shift depends on structures that a learned potential relaxed."]}, "run_times": {"this_property": ["Our DFT code, r²SCAN DFPT permittivity and Born charges with their ground state (7 atoms, 96 k-points, 7×7×7 k-mesh for the density and further k-points of its own for the field's response): 39 s on 16 vCPUs (AMD EPYC).", "pydefect, image-charge correction: 1 s on 4 vCPUs (AMD EPYC).", "Its runs, timed or not, include those on its reference."]}}